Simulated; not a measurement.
{"formula": "La3RhAu", "space_group": "Cmcm", "property": "electric field gradients and quadrupole couplings", "method": {"name": "r²SCAN", "program": "dft", "known_error": "These runs use's own PAW data, which differ from the ground state's."}, "notes": ["The gradients are for atoms at rest. Vzz is the tensor's principal value of largest size. A coupling is the size of eQVzz/h, for the isotope's tabulated quadrupole moment Q (Stone, IAEA, INDC(NDS)-0833, 2021). A site's number counts its element's sites in the structure's order.", "Spin–orbit coupling is left out, which can move the gradients at and beside Au. In our tests it moved some heavy elements' by next to nothing, and Bi's in Bi₂Se₃ by over half."], "caution": "Some of these results are doubtful; see the notes after them.", "values": {"sites": {"La1": {"Vzz_1e21_V_per_m2": 3.84, "asymmetry": 0.49, "isotope": "139La", "quadrupole_coupling_size_MHz": 19.1, "highest_NQR_line_MHz": 3.99}, "La2": {"Vzz_1e21_V_per_m2": 7.34, "asymmetry": 0.29, "isotope": "139La", "quadrupole_coupling_size_MHz": 36.6, "highest_NQR_line_MHz": 7.77}, "Rh": {"Vzz_1e21_V_per_m2": 1.88, "asymmetry": 0.36}, "Au": {"Vzz_1e21_V_per_m2": -21.3, "asymmetry": 0.39, "Vzz_axis": "along c", "isotope": "197Au", "quadrupole_coupling_size_MHz": 282, "highest_NQR_line_MHz": 145}}}, "structure": {"cell": {"a": 4.15, "b": 13.545, "c": 10.707}, "sites": [["La", "4c", 0, 0.0798, 0.25], ["La", "8f", 0, 0.3635, 0.0645], ["Rh", "4a", 0, 0, 0], ["Au", "4c", 0, 0.7494, 0.25]], "relaxed_in": "r²SCAN", "starting_structure": "a calculated one from the Alexandria database"}, "ground_state": {"method": "r²SCAN", "program": "dft", "energy_above_hull_meV_per_atom": 25, "magnetic_order": "none"}, "notes_on_the_results": {"notes": ["By Löwdin's projections in the DFT code, Au's d orbitals hold 9.59 electrons, and dxy + dx²−y² − (dxz + dyz)/2 − dz² is −0.01, with z along the axis of Vzz. These counts move charge from anions to cations, so they compare only between sites with like neighbours, and to about 0.03 electron. A positive imbalance makes Vzz more positive, but uneven p orbitals, which aren't counted, often outweigh it.", "The gradient at Au is less sure than the known error says. Those of linear gold(I) were 11 to 38% too small, and those of square-planar gold(III) up to 1.9 mm/s off, most of all where the measured one is near zero.", "At La1, La2 and Rh, a coarser mesh of k-points may change the gradient by up to a quarter, or by 0.04 × 10²¹ V/m² where it is small.", "The remaining notes are on the crystal's structure and ground state.", "Another structure of this formula, one built by analogy with a form of La₃RhPb, in space group Pnma, lies 20 meV per atom below the crystal."]}, "run_times": {"this_property": ["r²SCAN single point with electric field gradients (10 atoms, 1,280 k-points): 2.2 min on 4 vCPUs (Intel Xeon).", "r²SCAN single point with electric field gradients on a coarser k-mesh as a check (10 atoms, 600 k-points): 2.6 min on 4 vCPUs (Intel Xeon).", "r²SCAN single point (10 atoms, 288 k-points): 41 s on 4 vCPUs (AMD EPYC).", "Together these used 22 vCPU-minutes."]}}